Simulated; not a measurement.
{"subject": "A step of wet etching: the Si–O bond of Si(OH)₃–OSn(OH)₃, attacked in water by OH⁻, with 3 further water molecules", "context": "The cluster is a free molecule that stands for one site of a silicate of Sn, with no lattice to hold it. A metal starts with at most four neighbours here, fewer than it has in many solids, and so may react far more easily than its film. Its levels include its uptake of water, which is taken to be fast, so they aren't like for like with a nonmetal's. It can take up only the case's own few waters, which it shares with any second metal, so it may still have too few. The etchant is met in TMAH, KOH and ammonia baths. Clusters and etchants are crossed systematically, so this needn't be a workable etch, and one step's rate isn't a film's etch rate.", "cluster_smiles": "[OH][Sn]([OH])([OH])[O:2][Si:1](O)(O)O", "etchant_smiles": "[OH-:3]", "numbered_atoms": "1 is the centre, 2 leaves it, and 3 or an atom like it attacks. Protons on N, O, S and halogens are free to move, so the names are of the starting forms.", "total_charge": -1, "method": {"search": "A learned potential (OrbMol-v2), with a correction for the solvent that we fitted to DFT, searched at random for the complexes, intermediates and saddles, with protons passing directly or by way of the other molecules. It kept only paths on which the named etchant breaks the named bond, though a water may bind the centre too, and which leave the cluster's other bonds whole. So an attack by another of the molecules, on another bond or on a capping group may be faster. It also left out structures with a further bridge to a metal, which can be much lower. Most of that search ran on a quicker network that we taught to copy the potential, which then refined the lowest. A second search tried more of the waters on each metal, and other ways of sharing them and their protons, at the minima and saddles of the likelier paths, and a third did so again at those that then seemed to decide the barrier. DFT converged those that seemed clearly lower, and ωB97M-V chose among them. B3LYP-D4 binds each of a metal's ligands about 10 kJ/mol more weakly than ωB97M-V. That, and its liking for H₃O⁺, were then allowed for in choosing those forms, the paths and the side wells. All structures are closed shells, so no path by way of radicals, or of the solid's own electrons and holes, was searched.", "structures_and_vibrations": "B3LYP-D4 in PySCF, in a C-PCM continuum of water with SMD's radii (but at least 2 Å for metals), then converged the lowest candidates, followed each saddle downhill to both its ends by relaxations in short steps, and gave the vibrations, by differences of its forces. Its basis is def2-SVP on H to F, and def2-TZVP on heavier atoms without the main groups' f functions, with diffuse functions on N, chalcogens and halogens. Every structure, vibration and energy here is from DFT or beyond. ", "energies": "Final energies are single points by PySCF, in the def2-TZVPD basis with density fitting, in SMD's continuum of water at 25 °C, with SMD18's radii for Br and I and at least 2 Å for each metal. Elements past Kr have def2's scalar-relativistic core potentials, and there is no other relativity, no spin–orbit coupling and no counterpoise correction. The second continuum is C-PCM, with 1.2 times the van der Waals radii (1.32 Å for H, and at least 2.4 Å for metals) and no surface tensions. The values in a vacuum are on the same structures. There most ions with two or more negative charges don't bind their last electrons, which only the basis holds in. CCSD(T) is a composite estimate of its basis limit in a vacuum, with ωB97M-V's solvation energy added: Hartree–Fock in quadruple zeta, MP2's correlation extrapolated from triple and quadruple zeta (both by PySCF), and Psi4's DLPNO-CCSD(T) less its local MP2 in triple zeta, with its normal cut-offs, but for a tight one on pairs and looser ones on triples. The bases are jun-cc-pV(n+d)Z for H, B to F and Al to Cl, cc-pwCVnZ for the d block, and aug-cc-pwCVnZ less its highest diffuse shell for the heavier p block, with core potentials from Cu on. The d block's outer cores and the heavier p block's d shells are correlated, and other cores are frozen. On 14 small reactions of ours, the local approximation was 0.014 eV (0.6% of their mean size) from canonical CCSD(T) on average, and at most 0.04 eV (3%), and bound every complex a little too weakly.", "charges_and_bond_orders": "Charges, Wiberg's bond orders (both in intrinsic atomic orbitals) and frontier levels are ωB97M-V's in SMD. Atoms are numbered by their lines in that point's own structure, and angles are in degrees.", "free_energies": "A free energy adds to each method's energy the zero-point and thermal terms of a rigid rotor and harmonic oscillator, with Grimme's free-rotor entropy for soft modes, at 1 mol/L. Each state is the lowest arrangement that was found for it, with no symmetry number or entropy of conformers, so values are for one bond. Changes of conformer and of hydrogen bonds, the moves of protons away from an intermediate's centre or within the reactants' and products' complexes, and a metal's uptake of water are all taken to be fast.", "barriers_and_rates": "The barrier is the largest rise in free energy along the path, from the separate reactants, their complex, or any intermediate that is reached before that rise's top. B3LYP-D4, with estimated thermal terms, judges which minima off the path are so reached. But where such a minimum seemed deep enough to raise the barrier, and its way in lay within about 30 kJ/mol of that top, ωB97M-V at 25 °C settles it for all methods. Every method's barrier is along the path that is lowest by ωB97M-V, which needn't be its own lowest. Rates are Eyring's, with no tunnelling or recrossing. The continuum is that of pure water at 25 °C at every temperature, which is a rough stand-in for a hot or concentrated bath, and its own entropy is counted in the energy. Bringing molecules together costs a gas's entropy here, so a barrier from the separate reactants probably grows too fast with temperature, by roughly 15 kJ/mol in 100 K, and these rates give no reliable activation energy."}, "known_errors": "These calculations missed their check against measurements, in every method. On 31 measured rates of molecules in water, ωB97M-V's barriers are 13 kJ/mol (17%) off on average, which is over a hundredfold in rate. It orders 49 of 53 clearly different pairs of molecules' rates rightly, but its differences are about as far off as the measured ones are large. Against 19 etch rates of Si, Ge and their compounds, each taken as one site's barrier, it's 27 kJ/mol (30%) off, and orders only 16 of 21 clear pairs rightly, so it doesn't predict selectivities. Its 22 activation energies are 30 kJ/mol (51%) too low on average. No molecule tested an oxidation, fluoride's attack on Si, or any bond of Si or Ge but Si–O, and nothing tested HfO₂, ZrO₂, a low-k film or any III–V compound but AlN. For Si–O bonds, ωB97M-V's barriers are 13 kJ/mol (19%) too high on average for four methylsiloxanes with H₃O⁺ and OH⁻, but 30 (30%) too low against six etch rates of silica. Water's own path also runs in such a bath, so a barrier above water's doesn't mean that this etchant slows the step. In our own tests, three new searches in place of the one, with an earlier and less thorough way of following them up, moved 102 barriers by 4 kJ/mol (6%) on average, 13 of them by over 10, and by at most 26. Converging and vibrating the structures again in a triple-zeta basis on every atom moved 21 smaller cases' barriers by 1.2 kJ/mol (1.4%) on average, and by at most 4. The forces leave out the grid's response. Adding it, on a finer grid, moved 34 structures' free energies by 0.3 kJ/mol on average (0.4% of a typical barrier), and by at most 3.", "separate_reactants": {"about": "The zero of every level is the cluster alone at 1 mol/L, and the etchant together with its waters at 1 mol/L, each in the continuum. Its metal has taken up no more water there, so the other levels include any that it then binds.", "cluster": {"centre": "Si2", "centre's_charge": 1.94, "centre's_neighbours": [{"atoms": "Si2–O5", "group": "O(Sn), which leaves", "length_ang": 1.633, "bond_order": 0.76, "charge": -1.03, "hydrogen_bonds_accepted": 0}, {"atoms": "Si2–O1", "group": "OH", "length_ang": 1.639, "bond_order": 0.75, "charge": -0.93, "hydrogen_bonds_accepted": 0, "angle_from_the_leaving_atom": 109}, {"atoms": "Si2–O3", "group": "OH", "length_ang": 1.637, "bond_order": 0.74, "charge": -0.92, "hydrogen_bonds_accepted": 0, "angle_from_the_leaving_atom": 111}, {"atoms": "Si2–O4", "group": "OH", "length_ang": 1.636, "bond_order": 0.74, "charge": -0.92, "hydrogen_bonds_accepted": 0, "angle_from_the_leaving_atom": 112}], "highest_filled_eV": -11.236, "lowest_empty_eV": -0.272}, "etchant_with_its_waters": {"molecules": "OH⁻ + 3 H₂O", "highest_filled_eV": -9.85}}, "mechanism": "associative: the centre takes a new group, and the bond breaks afterwards", "lowest_path_found": [{"point": "the reactants' complex", "molecules": "SiSnH₉O₉⁻ + 2 H₂O", "free_energy_at_25_C_kJ_per_mol": {"ωB97M-V": -102.9, "PBE0-D3(BJ)": -90.2, "r²SCAN-D4": -109.1, "LC-ωPBE-D3(BJ)": -93.8, "ωB97M-V in C-PCM": -115.3}, "energy_without_thermal_terms_by_ωB97M-V_kJ_per_mol": -187.6, "centre": "Si6", "centre's_charge": 1.9, "centre's_neighbours": [{"atoms": "Si6–O5", "group": "O(Sn), which leaves", "length_ang": 1.62, "bond_order": 0.8, "charge": -1.04, "hydrogen_bonds_accepted": 1}, {"atoms": "Si6–O7", "group": "OH", "length_ang": 1.651, "bond_order": 0.72, "charge": -0.92, "hydrogen_bonds_accepted": 0, "angle_from_the_leaving_atom": 113}, {"atoms": "Si6–O8", "group": "OH", "length_ang": 1.639, "bond_order": 0.75, "charge": -0.95, "hydrogen_bonds_accepted": 0, "angle_from_the_leaving_atom": 111}, {"atoms": "Si6–O9", "group": "OH", "length_ang": 1.642, "bond_order": 0.75, "charge": -0.96, "hydrogen_bonds_accepted": 0, "angle_from_the_leaving_atom": 110}], "imaginary_modes_counted_as_real_per_cm": ["6i"]}, {"point": "saddle 1", "what": "Between the two ends of its descents, Si6–O12 forms and H24 moves from O12 to O3.", "unstable_mode_per_cm": "554i", "that_mode_mostly_changes": ["O12–H24", "O3–H24"], "free_energy_at_25_C_kJ_per_mol": {"ωB97M-V": -30.7, "PBE0-D3(BJ)": -15.8, "r²SCAN-D4": -38.9, "LC-ωPBE-D3(BJ)": -22.8, "ωB97M-V in C-PCM": -42.9}, "energy_without_thermal_terms_by_ωB97M-V_kJ_per_mol": -117.5, "centre": "Si6", "centre's_charge": 1.88, "centre's_neighbours": [{"atoms": "Si6–O5", "group": "OH(Sn), which leaves", "length_ang": 1.727, "bond_order": 0.59, "charge": -0.85, "hydrogen_bonds_accepted": 0}, {"atoms": "Si6–O7", "group": "OH", "length_ang": 1.672, "bond_order": 0.73, "charge": -0.91, "hydrogen_bonds_accepted": 0, "angle_from_the_leaving_atom": 123}, {"atoms": "Si6–O8", "group": "OH", "length_ang": 1.661, "bond_order": 0.71, "charge": -0.95, "hydrogen_bonds_accepted": 0, "angle_from_the_leaving_atom": 113}, {"atoms": "Si6–O9", "group": "OH", "length_ang": 1.735, "bond_order": 0.59, "charge": -0.91, "hydrogen_bonds_accepted": 1, "angle_from_the_leaving_atom": 93}, {"atoms": "Si6–O12", "group": "OH₂", "length_ang": 1.896, "bond_order": 0.43, "charge": -0.79, "hydrogen_bonds_accepted": 0, "angle_from_the_leaving_atom": 83}], "other_changing_bonds": [{"atoms": "O3–H24", "length_ang": 1.208, "bond_order": 0.42}, {"atoms": "O12–H24", "length_ang": 1.199, "bond_order": 0.42}]}, {"point": "intermediate 1", "what": "an adduct", "molecules": "SiSnH₁₁O₁₀⁻ + H₂O", "free_energy_at_25_C_kJ_per_mol": {"ωB97M-V": -58.0, "PBE0-D3(BJ)": -37.9, "r²SCAN-D4": -58.8, "LC-ωPBE-D3(BJ)": -47.8, "ωB97M-V in C-PCM": -67.7}, "energy_without_thermal_terms_by_ωB97M-V_kJ_per_mol": -152.2, "centre": "Si6", "centre's_charge": 1.87, "centre's_neighbours": [{"atoms": "Si6–O5", "group": "OH(Sn), which leaves", "length_ang": 1.896, "bond_order": 0.41, "charge": -0.85, "hydrogen_bonds_accepted": 0}, {"atoms": "Si6–O7", "group": "OH", "length_ang": 1.68, "bond_order": 0.69, "charge": -0.93, "hydrogen_bonds_accepted": 0, "angle_from_the_leaving_atom": 84}, {"atoms": "Si6–O8", "group": "OH", "length_ang": 1.712, "bond_order": 0.61, "charge": -0.86, "hydrogen_bonds_accepted": 2, "angle_from_the_leaving_atom": 86}, {"atoms": "Si6–O9", "group": "OH", "length_ang": 1.734, "bond_order": 0.61, "charge": -0.96, "hydrogen_bonds_accepted": 0, "angle_from_the_leaving_atom": 175}, {"atoms": "Si6–O11", "group": "OH", "length_ang": 1.658, "bond_order": 0.74, "charge": -0.95, "hydrogen_bonds_accepted": 0, "angle_from_the_leaving_atom": 89}]}, {"point": "saddle 2", "what": "Between the two ends of its descents, Si6–O5 breaks.", "unstable_mode_per_cm": "137i", "that_mode_mostly_changes": ["O5–Si6"], "free_energy_at_25_C_kJ_per_mol": {"ωB97M-V": -48.4, "PBE0-D3(BJ)": -28.0, "r²SCAN-D4": -51.7, "LC-ωPBE-D3(BJ)": -35.6, "ωB97M-V in C-PCM": -57.2}, "energy_without_thermal_terms_by_ωB97M-V_kJ_per_mol": -144.1, "centre": "Si6", "centre's_charge": 1.88, "centre's_neighbours": [{"atoms": "Si6–O5", "group": "OH(Sn), which leaves", "length_ang": 2.22, "bond_order": 0.24, "charge": -0.88, "hydrogen_bonds_accepted": 0}, {"atoms": "Si6–O7", "group": "OH", "length_ang": 1.668, "bond_order": 0.7, "charge": -0.93, "hydrogen_bonds_accepted": 0, "angle_from_the_leaving_atom": 78}, {"atoms": "Si6–O8", "group": "OH", "length_ang": 1.648, "bond_order": 0.75, "charge": -0.94, "hydrogen_bonds_accepted": 0, "angle_from_the_leaving_atom": 84}, {"atoms": "Si6–O9", "group": "OH", "length_ang": 1.699, "bond_order": 0.65, "charge": -0.95, "hydrogen_bonds_accepted": 0, "angle_from_the_leaving_atom": 172}, {"atoms": "Si6–O11", "group": "OH", "length_ang": 1.66, "bond_order": 0.7, "charge": -0.93, "hydrogen_bonds_accepted": 1, "angle_from_the_leaving_atom": 85}]}, {"point": "the products' complex", "molecules": "SnH₇O₆⁻ + SiH₄O₄ + H₂O", "free_energy_at_25_C_kJ_per_mol": {"ωB97M-V": -89.3, "PBE0-D3(BJ)": -78.0, "r²SCAN-D4": -97.5, "LC-ωPBE-D3(BJ)": -79.6, "ωB97M-V in C-PCM": -105.1}, "energy_without_thermal_terms_by_ωB97M-V_kJ_per_mol": -175.5, "centre": "Si6", "centre's_charge": 1.93, "centre's_neighbours": [{"atoms": "Si6–O5", "group": "OH(Sn), which leaves", "length_ang": 3.551, "bond_order": 0, "charge": -0.91, "hydrogen_bonds_accepted": 1}, {"atoms": "Si6–O7", "group": "OH", "length_ang": 1.634, "bond_order": 0.76, "charge": -0.96, "hydrogen_bonds_accepted": 0}, {"atoms": "Si6–O8", "group": "OH", "length_ang": 1.64, "bond_order": 0.74, "charge": -0.92, "hydrogen_bonds_accepted": 0}, {"atoms": "Si6–O9", "group": "OH", "length_ang": 1.638, "bond_order": 0.75, "charge": -0.97, "hydrogen_bonds_accepted": 0}, {"atoms": "Si6–O13", "group": "OH", "length_ang": 1.639, "bond_order": 0.75, "charge": -0.96, "hydrogen_bonds_accepted": 0}]}], "barrier": {"at_25_C_kJ_per_mol": {"ωB97M-V": 72.2, "PBE0-D3(BJ)": 74.4, "r²SCAN-D4": 70.2, "LC-ωPBE-D3(BJ)": 71.0, "ωB97M-V in C-PCM": 72.4}, "range_over_the_methods_kJ_per_mol": 4.2, "that_range_as_percent_of_ωB97M-V's_barrier": 6, "by_ωB97M-V_it_runs": "from the reactants' complex to saddle 1", "its_parts_by_ωB97M-V_kJ_per_mol": {"energy_in_a_vacuum": 76.8, "the_continuum": -6.7, "zero_point_energy": -5.3, "thermal_enthalpy": -4.8, "minus_T_times_entropy": 12.2}, "the_same_rise_by_the_structures'_B3LYP-D4_kJ_per_mol": 89.7}, "rates": [{"celsius": 25, "barrier_by_ωB97M-V_kJ_per_mol": 72.2, "log10_of_the_rate_per_second_with_1_mol_per_L_of_etchant": {"ωB97M-V": 0.1, "PBE0-D3(BJ)": -0.2, "r²SCAN-D4": 0.5, "LC-ωPBE-D3(BJ)": 0.3, "ωB97M-V in C-PCM": 0.1}}, {"celsius": 80, "barrier_by_ωB97M-V_kJ_per_mol": 74.2, "log10_of_the_rate_per_second_with_1_mol_per_L_of_etchant": {"ωB97M-V": 1.9, "PBE0-D3(BJ)": 1.6, "r²SCAN-D4": 2.2, "LC-ωPBE-D3(BJ)": 2.1, "ωB97M-V in C-PCM": 1.9}}], "net_reaction": {"about": "That bond's reaction with the neutral reagent, between separate molecules in the continuum with no explicit water, each at 1 mol/L but for water, which is pure. Against eight measured equilibria, ωB97M-V's net reactions are 28 kJ/mol (109%) too favourable for the four in which HF replaces a borate's OH, and 6 (47%) off on average for the rest.", "smiles": "O + O[Si](O)(O)[O][Sn]([OH])([OH])[OH] >> O[Si](O)(O)O + [OH][Sn]([OH])([OH])[OH]", "free_energy_at_25_C_kJ_per_mol": {"ωB97M-V": -6.4, "PBE0-D3(BJ)": -5.8, "r²SCAN-D4": -7.1, "LC-ωPBE-D3(BJ)": -4.6, "CCSD(T)": -5.3, "ωB97M-V in C-PCM": -5.3}, "energy_without_thermal_terms_by_ωB97M-V_kJ_per_mol": 20.4}, "other_saddles_or_held_points": {"about": "These are the structures' own B3LYP-D4 energies, with no thermal terms, above the reactants' complex. None is on the paths above.", "list": [{"between": ["intermediate 1", "an adduct"], "is_a_saddle": true, "energy_kJ_per_mol": 80.6, "changing_bonds_ang": ["O–H 1.19", "O–H 1.22"]}, {"between": ["the reactants' complex", "an adduct"], "is_a_saddle": true, "energy_kJ_per_mol": 84.8, "changing_bonds_ang": ["O–H 1.15", "Si–O 1.89", "O–H 1.28"]}, {"between": ["intermediate 1", "an adduct"], "is_a_saddle": true, "energy_kJ_per_mol": 123.3, "changing_bonds_ang": ["O–H 1.41", "O–H 1.08", "O–H 1.19", "O–H 1.24"]}, {"between": ["the products' complex", "an adduct"], "is_a_saddle": true, "energy_kJ_per_mol": 123.7, "changing_bonds_ang": ["O–H 1.41", "O–H 1.08", "O–H 1.19", "O–H 1.24"]}]}, "starts_in_the_search": 8679, "series": ["Si(OH)₃ bound to a metal through O, in which what changes is the group that leaves", "Si(OH)₃–OSn(OH)₃ with each etchant"], "structures_ang": {"the separate cluster": ["O 0.504 0.751 -1.901", "Si 0.842 1.477 -0.471", "O 2.439 1.799 -0.317", "O 0.208 2.984 -0.417", "O 0.300 0.541 0.753", "Sn -0.671 -1.180 0.846", "O -0.505 -1.707 -1.067", "O -2.489 -0.993 1.578", "O 0.161 -2.402 2.144", "H 0.115 -0.151 -1.858", "H 3.061 1.056 -0.338", "H -0.752 3.082 -0.500", "H -1.252 -2.238 -1.394", "H -3.032 -0.382 1.050", "H 1.071 -2.635 1.892"], "the reactants' complex": ["O 0.523 -2.456 2.396", "Sn 0.188 -0.758 1.303", "O -1.039 -0.007 2.752", "O 1.117 -1.613 -0.316", "O -0.384 0.791 0.016", "Si 0.376 2.111 -0.537", "O -0.586 3.453 -0.539", "O 0.744 1.945 -2.125", "O 1.699 2.422 0.385", "O 1.856 0.297 1.938", "O -1.673 -1.861 0.506", "O 1.112 -0.651 -2.786", "O -2.288 -0.280 -1.549", "H 0.246 -2.323 3.315", "H -1.404 0.841 2.456", "H 1.298 -2.555 -0.174", "H -0.767 3.864 0.318", "H 0.893 1.010 -2.430", "H 1.898 1.673 1.023", "H 2.662 -0.220 1.786", "H -1.884 -0.584 -2.376", "H -2.393 -1.862 1.158", "H 0.337 -1.002 -3.249", "H 1.086 -1.068 -1.876", "H -1.576 0.238 -1.088", "H -2.038 -1.406 -0.306"], "saddle 1": ["O 0.549 -1.932 -3.165", "Sn 0.315 -1.151 -1.301", "O 2.131 -0.032 -1.329", "O -1.577 -1.819 -0.862", "O 0.253 -0.208 0.859", "Si 0.056 1.455 1.279", "O 0.828 2.168 2.581", "O -0.782 2.324 0.139", "O -1.357 1.142 2.236", "O -0.466 0.620 -1.974", "O 1.265 -2.711 -0.391", "O 1.673 1.663 0.311", "O -3.206 -0.398 0.835", "H 0.922 -2.825 -3.117", "H 2.876 -0.580 -1.033", "H -2.595 0.153 1.373", "H 1.754 2.392 2.415", "H -0.656 1.910 -0.751", "H -1.186 0.912 3.160", "H -1.386 0.481 -2.247", "H 1.366 -2.546 0.559", "H -2.611 -0.905 0.229", "H 1.775 2.544 -0.080", "H 1.968 0.847 -0.517", "H -1.542 -2.741 -0.562", "H -0.371 -0.764 1.353"], "intermediate 1": ["O -0.191 -3.262 0.848", "Sn -0.200 -1.275 1.284", "O -0.245 0.993 1.609", "O -2.168 -1.152 0.727", "O 0.159 -0.679 -0.748", "Si -0.461 0.677 -1.920", "O 0.519 -0.094 -3.045", "O 0.293 1.777 -0.846", "O -0.922 1.885 -3.075", "O 1.836 -1.091 1.473", "O -2.022 0.269 -1.539", "O -0.592 -1.440 3.282", "O 2.881 1.020 0.079", "H 0.699 -3.627 0.969", "H -1.116 1.322 1.887", "H -2.704 -0.735 1.419", "H 0.506 0.348 -3.906", "H -0.043 1.438 0.733", "H -1.725 2.368 -2.837", "H 2.093 -1.170 2.405", "H -2.147 -0.296 -0.733", "H -0.317 -0.640 3.756", "H 2.055 1.372 -0.307", "H 0.203 2.701 -1.123", "H 1.046 -0.965 -1.013", "H 2.562 0.257 0.621"], "saddle 2": ["O 2.542 -1.494 1.485", "Sn 0.861 -0.333 1.529", "O 0.895 -0.596 3.555", "O -1.086 0.401 1.572", "O 0.840 -0.214 -0.555", "Si -0.257 1.275 -1.784", "O 0.371 0.265 -2.953", "O 0.677 2.359 -0.968", "O -0.977 2.336 -2.899", "O -0.323 -2.267 1.254", "O -1.604 0.737 -0.976", "O 1.755 1.522 1.391", "O -1.945 -2.010 -0.842", "H 2.889 -1.527 0.581", "H 0.070 -0.263 3.941", "H -1.115 1.254 2.033", "H 0.126 0.545 -3.848", "H 1.114 2.076 -0.124", "H -1.475 3.063 -2.503", "H 0.262 -3.030 1.115", "H -1.466 0.628 0.015", "H -0.931 -2.230 0.453", "H -1.610 -2.456 -1.635", "H 1.559 2.083 2.158", "H 0.691 -1.080 -0.962", "H -1.862 -1.044 -1.034"], "the products' complex": ["O 0.295 -3.146 0.877", "Sn 0.104 -1.443 -0.248", "O 0.419 0.370 -1.242", "O -0.114 -2.429 -2.031", "O -1.936 -1.213 -0.047", "Si -1.834 2.227 0.827", "O -2.982 1.067 0.739", "O -2.656 3.588 1.231", "O -0.726 1.900 1.988", "O 0.519 -0.350 1.447", "O 3.017 0.916 -0.861", "O 2.394 -1.675 -0.546", "O -1.091 2.458 -0.615", "H 0.107 -3.922 0.327", "H 0.313 0.224 -2.196", "H 0.745 -2.741 -2.354", "H -2.641 0.173 0.427", "H -2.154 4.406 1.357", "H -0.214 1.048 1.835", "H 0.519 -0.930 2.224", "H 3.147 1.396 -0.029", "H -2.404 -1.593 -0.806", "H 2.810 -2.154 0.190", "H 2.032 0.902 -1.006", "H 2.830 -0.779 -0.589", "H -0.500 1.700 -0.900"]}, "run_times": ["search by a learned potential (OrbMol-v2) plus a model of solvation (26 atoms): 773 s on 32 vCPUs (AMD EPYC).", "convergence of saddles, with the descents to their ends, by B3LYP-D4 in C-PCM water, in PySCF, 10 runs (26 atoms): 563 to 974 s each on 8 vCPUs (AMD EPYC, Intel Xeon).", "relaxation of the lowest candidates by B3LYP-D4 in C-PCM water, in PySCF, 7 runs (15 to 26 atoms): 137 to 501 s each on 8 vCPUs (AMD EPYC, Intel Xeon).", "search by a learned potential (OrbMol-v2) plus a model of solvation, 5 runs (11 to 26 atoms): 147 to 1,334 s each on 16 vCPUs (AMD EPYC).", "vibrations by B3LYP-D4 in C-PCM water, in PySCF, 6 runs (26 atoms): 450 to 618 s each on 32 vCPUs (AMD EPYC).", "def2-TZVPD single points in PySCF, in four functionals in SMD water, and in ωB97M-V also in C-PCM and a vacuum, 9 runs (26 atoms): 542 to 868 s each on 8 vCPUs (AMD EPYC, Intel Xeon).", "vibrations by B3LYP-D4 in C-PCM water, in PySCF (15 atoms): 227 s on 16 vCPUs (AMD EPYC).", "relaxation of the lowest candidates by B3LYP-D4 in C-PCM water, in PySCF, 4 runs (3 to 11 atoms): 17 to 108 s each on 4 vCPUs (AMD EPYC).", "vibrations by B3LYP-D4 in C-PCM water, in PySCF, 4 runs (3 to 11 atoms): 7 to 149 s each on 4 vCPUs (AMD EPYC, Intel Xeon).", "search by a learned potential (OrbMol-v2) plus a model of solvation, 3 runs (3 to 9 atoms): 10 to 208 s each on 4 vCPUs (AMD EPYC).", "def2-TZVPD single points in PySCF, in four functionals in SMD water, and in ωB97M-V also in C-PCM and a vacuum, 5 runs (3 to 15 atoms): 18 to 347 s each on 4 vCPUs (AMD EPYC, Intel Xeon)."]}